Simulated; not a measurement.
{"formula": "Sr2CuGe2O7", "space_group": "P-42_1m", "property": "magnetic ground state among collinear orders", "method": {"name": "r²SCAN", "program": "dft", "known_error": "On insulators without a U in our tests, it told rightly whether a magnet has a net moment or is an antiferromagnet in 124 of 135, missed measured ordered moments by 0.4 μB on average, and gave an order to 9 of 22 that really have none. Its competing phases and elements may have used one too. Put on one zero, their energies agreed within 0.13 meV per atom in nine of ten, but about one magnetic run in fifty ended in another state."}, "notes": ["The moments are spins alone, and a site's is that within a sphere whose radius is about 0.4 of its atom's shortest bond.", "A label such as O3 counts that element's sites, in the structure's order."], "caution": "Some of these results are doubtful; see the notes after them.", "structure": {"cell": {"a": 8.295, "c": 5.209}, "sites": [["Sr", "4e", 0.1652, 0.6652, 0.4906], ["Cu", "2a", 0, 0, 0], ["Ge", "4e", 0.3595, 0.8595, 0.033], ["O", "2c", 0, 0.5, 0.8281], ["O", "4e", 0.3656, 0.8656, 0.7025], ["O", "8f", 0.0852, 0.1809, 0.8131]], "relaxed_in": "r²SCAN", "starting_structure": "a calculated one from the Materials Project"}, "values": {"magnetic_order": "antiferromagnetic", "kind_of_order_is_decided_in_this_method": true, "net_moment_μB_per_formula_unit": 0.0, "site_moments_μB": {"Cu": [0.69, -0.69], "O3": [0.06, -0.06]}, "list_of_orders": [{"order": "spins opposed in all of the Cu–Cu pairs at 5.21 Å and all at 5.87 Å", "energy_meV_per_magnetic_atom": -1.1}, {"order": "the ground state's order (spins opposed in none of the Cu–Cu pairs at 5.21 Å and all at 5.87 Å)", "energy_meV_per_magnetic_atom": -1.1}, {"order": "spins opposed in all of the Cu–Cu pairs at 5.21 Å and half at 5.87 Å", "energy_meV_per_magnetic_atom": -0.5}, {"order": "spins opposed in none of the Cu–Cu pairs at 5.21 Å and half at 5.87 Å", "energy_meV_per_magnetic_atom": -0.5}, {"order": "parallel spins", "energy_meV_per_magnetic_atom": 0}]}, "ground_state": {"method": "r²SCAN", "program": "dft", "energy_above_hull_meV_per_atom": 49}, "notes_on_the_results": {"notes": ["By their coarse meshes of k-points, the list's energies can be several meV off.", "Spins are parallel out to 5.21 Å, and opposed in all of the Cu–Cu pairs at 5.87 Å and in all at 7.84 Å. The spins form alternating (100) layers, 4.1 Å apart.", "This is the lowest state found from seven collinear starts. The list's distances and energies, per Cu, are from rougher runs with fewer k-points, on the structure relaxed from parallel spins. With the full k-points, and relaxed only where that promised a gain, this state lies 1.1 meV per Cu below parallel spins. Relaxing this order promised next to no gain, so its structure is the one to which the parallel start relaxed. The list leaves out further states, from 0.0 up.", "Without a U, the gap in r²SCAN of a compound with moments on an open d shell can be several times too narrow."]}}